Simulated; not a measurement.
{"material": "Fm-3m PtIn₂(110) on Fm-3m ThGe(100)", "family": "joints between two conductors", "design": {"substrate": "ThGe", "film": "PtIn2", "fit": 1}, "method": "One abrupt interface between two stoichiometric slabs in vacuum, at 0 K, with the film strained to the substrate. Indices are on the axes of each space group's standard setting. Each crystal was relaxed beforehand in r²SCAN+rVV10 in VASP. The learned potential PET-MAD ranked its faces and endings, and with D3 chose the arrangement, and but for magnetic metals and some other magnets set the film's thinning and inner displacements and each slab's far face, which DFT holds as they are. r²SCAN+rVV10 in our DFT code (PAW, 480 eV, dipole correction) relaxed up to 6 Å on each side of the interface, and the same atoms of each slab alone, for up to three pairs of endings. The values are those of the pair with the highest work of separation less the cost of its two cuts, which is the potential's less what the bare slabs gain in DFT.", "check_against_measurements": {"summary": "The works were compared with published values for 30 pairs. The 6 pairs of solid elements, whose values rest on estimated surface energies, were 0.27 J/m² off (root mean square), but the 24 of a metal on a carbide, nitride or boride, mostly measured as liquid drops and then raised by 28% (the median by which the solid metals' calculated surface energies exceed their liquids' measured surface tensions), were 1.3 J/m² too high on average, and their differences hardly beat predicting none (1.15 against 1.26 J/m²). The work functions of 41 faces, nearly all of elements, were 0.31 eV off, and 0.11 eV too low on average. Works between other compounds, and the distance, are unchecked. About a fifth of the library was added after this comparison: most of its magnets, ordered alloys and semimetals, every crystal of over 24 atoms, and those with Pr, Nd or a noble gas.", "properties": {"work of separation": {"bar": "missed, with an error in a change of 1.18 J/m², against a bar of 0.45 and 1.44 for predicting no change", "least_change_taken_as_resolved": "1.45 J/m²"}, "contact potential": {"bar": "missed, with an error in a change of 0.41 eV, against a bar of 0.30 and 0.82 for predicting no change", "least_change_taken_as_resolved": "0.45 eV"}}}, "warnings": ["Nothing tests how far the two crystals would react in time, or whether this interface could be grown. Other faces, endings or oxygen contents can give very different values."], "substrate": {"formula": "ThGe", "space_group": "Fm-3m", "lattice_lengths_A": [6.074, 6.074, 6.074], "face": "(100)", "cells_in_the_ending": 1, "outer_planes_before_relaxing": "ThGe, ThGe at 3.0 Å", "on_the_relaxed_bare_face": "each element's outermost atom lies at a depth of 0.0 Å for Ge and 0.1 Å for Th", "bare_work_function_eV": 3.86}, "film": {"formula": "PtIn2", "space_group": "Fm-3m", "lattice_lengths_A": [6.387, 6.387, 6.387], "face": "(110)", "cells_in_the_ending": 1, "outer_planes_before_relaxing": "PtIn₂, PtIn₂ at 2.3 Å", "on_the_relaxed_bare_face": "each element's outermost atom lies at a depth of 0.0 Å for In and 0.2 Å for Pt", "note": "The lattice lengths are the unstrained crystal's, and the bare levels the strained film's.", "bare_work_function_eV": 4.5}, "fit": "2 cells of PtIn₂(110) on 3 of ThGe(100), with [1-10] along [011], in 55.3 Å² and 60 atoms; the film is strained by +0.9% and −4.9% in the plane and +2.7% along its normal", "values": {"work_of_separation_J_per_m2": 1.88, "shortest_distance_across_A": 2.69, "contact_potential_eV": 0.64}, "standard_errors": {}, "definitions": {"work_of_separation_J_per_m2": "The energy to part the interface into two relaxed slabs, with the film still strained.", "shortest_distance_across_A": "The shortest distance between an atom of the substrate and one of the film.", "contact_potential_eV": "The film's work function less the substrate's, on the bare faces that join."}, "search": ["the learned potential PET-MAD, with D3's dispersion, relaxed 32 placings, and has a work of separation of 1.89 J/m² for this one", "ThGe ends, before relaxing and in one cell of its face, in ThGe, ThGe at 3.0 Å", "PtIn₂ ends, before relaxing and in one cell of its face, in PtIn₂, PtIn₂ at 2.3 Å"], "other_endings": [], "bonding": "shortest distance across 2.69 Å (In–Ge, the film's atom first); contacts within 1.17 times their covalent radii and 0.7 Å of both atoms' shortest: In–Ge 5.4 per nm² at 2.69–2.85 Å, Pt–Th 5.4 per nm² at 2.85–3.39 Å, In–Th 7.2 per nm² at 3.48–3.53 Å", "structure": {"cell_A": [[4.295, 0.0, 0.0], [0.0, 12.885, 0.0], [0.0, 0.0, 38.4]], "symbols": "Th Ge Th Ge Th Ge Th Ge Th Ge Th Ge Th Ge Th Ge Th Ge Th Ge Th Ge Th Ge Pt In In Pt In In Pt In In Pt In In Pt In In Pt In In Pt In In Pt In In Pt In In Pt In In Pt In In Pt In In", "substrate_atoms": 24, "positions_from_the_learned_potential_A": [[2.15, 2.15, 7.71], [0.01, 12.88, 7.54], [0.0, 0.0, 10.66], [2.15, 2.15, 10.64], [2.15, 2.15, 13.65], [0.0, 0.03, 13.72], [0.01, 12.82, 16.66], [2.16, 2.16, 16.92], [2.15, 6.44, 7.71], [0.01, 4.29, 7.54], [0.0, 4.3, 10.66], [2.15, 6.45, 10.64], [2.15, 6.43, 13.65], [0.0, 4.28, 13.59], [0.01, 4.34, 16.44], [2.16, 6.36, 16.85], [2.15, 10.74, 7.71], [0.01, 8.59, 7.54], [0.0, 8.59, 10.66], [2.15, 10.74, 10.64], [2.15, 10.74, 13.59], [0.0, 8.59, 13.71], [0.01, 8.58, 16.73], [2.16, 10.73, 16.52], [2.15, 5.74, 30.67], [0.01, 4.08, 30.86], [0.01, 7.38, 30.86], [0.01, 8.96, 28.48], [2.16, 7.29, 28.46], [2.15, 4.18, 28.45], [2.16, 5.74, 26.16], [0.01, 4.06, 26.16], [0.01, 7.42, 26.16], [0.01, 8.94, 23.88], [2.15, 7.26, 23.85], [2.16, 4.21, 23.83], [2.15, 5.67, 21.5], [0.01, 3.99, 21.39], [0.01, 7.33, 21.64], [4.29, 9.07, 19.53], [2.15, 7.42, 19.37], [2.16, 4.26, 19.14], [2.15, 12.18, 30.67], [0.01, 10.53, 30.86], [0.01, 0.94, 30.86], [0.01, 2.51, 28.48], [2.16, 0.85, 28.46], [2.15, 10.62, 28.45], [2.16, 12.18, 26.16], [0.01, 10.51, 26.16], [0.01, 0.98, 26.16], [0.01, 2.54, 23.83], [2.15, 0.87, 23.88], [2.15, 10.63, 23.9], [2.15, 12.23, 21.62], [0.01, 10.61, 21.7], [0.0, 1.04, 21.5], [0.01, 2.49, 18.74], [2.15, 0.82, 19.35], [2.15, 10.73, 19.21]], "relaxed_positions_A": [[2.15, 2.15, 7.71], [0.01, 12.88, 7.54], [0.0, 0.0, 10.66], [2.15, 2.15, 10.64], [2.15, 2.16, 13.68], [0.0, 0.02, 13.7], [0.0, 12.89, 16.67], [2.15, 2.17, 16.85], [2.15, 6.44, 7.71], [0.01, 4.29, 7.54], [0.0, 4.3, 10.66], [2.15, 6.45, 10.64], [2.15, 6.46, 13.65], [0.0, 4.31, 13.63], [0.0, 4.33, 16.53], [2.15, 6.42, 16.77], [2.15, 10.74, 7.71], [0.01, 8.59, 7.54], [0.0, 8.59, 10.66], [2.15, 10.74, 10.64], [2.15, 10.76, 13.63], [0.0, 8.6, 13.7], [0.0, 8.63, 16.73], [2.15, 10.78, 16.57], [2.15, 5.71, 30.76], [0.0, 4.06, 30.94], [0.0, 7.36, 30.95], [0.0, 8.93, 28.57], [2.15, 7.27, 28.54], [2.15, 4.16, 28.54], [2.15, 5.72, 26.25], [0.01, 4.04, 26.25], [0.01, 7.39, 26.24], [0.01, 8.93, 23.95], [2.15, 7.23, 23.93], [2.15, 4.18, 23.91], [2.15, 5.67, 21.59], [0.01, 3.97, 21.51], [0.01, 7.31, 21.71], [4.3, 8.99, 19.56], [2.15, 7.31, 19.37], [2.15, 4.23, 19.27], [2.15, 12.15, 30.76], [0.0, 10.5, 30.94], [0.0, 0.92, 30.95], [0.0, 2.49, 28.57], [2.15, 0.83, 28.54], [2.15, 10.6, 28.54], [2.15, 12.16, 26.25], [0.01, 10.48, 26.25], [0.01, 0.95, 26.24], [0.01, 2.49, 23.93], [2.15, 0.81, 23.92], [2.15, 10.63, 23.95], [2.15, 12.19, 21.6], [0.01, 10.57, 21.75], [0.01, 1.02, 21.56], [0.01, 2.5, 18.97], [2.15, 0.81, 19.36], [2.15, 10.65, 19.26]], "largest_force_eV_per_A": 0.072}, "run_times": ["structure search with the learned potential PET-MAD and D3 (60 atoms): 130 s on 16 vCPUs (AMD EPYC).", "r²SCAN+rVV10 relaxation of a slab in our DFT code, 3 runs (24 to 60 atoms): 33 to 287 s each on 16 vCPUs (AMD EPYC).", "r²SCAN+rVV10 single point of a slab in our DFT code, 3 runs (24 to 60 atoms): 38 to 165 s each on 16 vCPUs (AMD EPYC, Intel Xeon)."]}